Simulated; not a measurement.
{"series": "Ions by the loss of X from IrCl3X, in the gas", "what_changes": "the ligand X", "about": "These values are gathered from the members' own records, and the series may have further members that aren't given here. A pair of members is compared in the methods that have both. The methods disagree on it if two put it in opposite orders, each by more than any stated margin, and it's otherwise too close to tell if one is within that margin. Signs are counted likewise. A percentage is null where the mean size is within the margin. Agreement between methods doesn't show that they're right.", "quantities": [{"quantity": "the threshold at 0 K of dissociative attachment, with the electron on what is lost, in eV", "methods_and_checks": ["A threshold is the least energy that an electron has to bring for the parts at rest, with no barrier or resonance calculated, and a negative one means that the step gives out energy. Single points in PySCF, in a triple-zeta basis with diffuse functions (quadruple zeta for CCSD(T)), on ωB97X-D3(BJ) structures, with a shared spin–orbit shift and, unless the value is vertical, zero-point energy. A member may never have been made. Each ion has the lowest form that any start reached. Other isomers weren't searched for, and may lie lower. Thresholds of attachment aren't checked against measurements."], "members": [{"member": "e⁻ + IrHCl3 → IrCl3 + H⁻ (X = H)", "ωB97M-V": 1.85, "PBE0-D3(BJ)": 2.01, "r²SCAN-D4": 1.99, "B2GP-PLYP-D3(BJ)": 2.13, "CCSD(T)": 1.93}, {"member": "e⁻ + IrMeCl3 → IrCl3 + CH3⁻ (X = Me)", "ωB97M-V": 2.18, "PBE0-D3(BJ)": 2.34, "r²SCAN-D4": 2.32, "B2GP-PLYP-D3(BJ)": 2.39, "CCSD(T)": 2.21}, {"member": "e⁻ + IrFCl3 → IrCl3 + F⁻ (X = F)", "ωB97M-V": -0.29, "PBE0-D3(BJ)": -0.06, "r²SCAN-D4": 0.29, "B2GP-PLYP-D3(BJ)": -0.24, "CCSD(T)": -0.25}, {"member": "e⁻ + IrCl4 → IrCl3 + Cl⁻ (X = Cl)", "ωB97M-V": -1.5, "PBE0-D3(BJ)": -1.17, "r²SCAN-D4": -0.94, "B2GP-PLYP-D3(BJ)": -1.25, "CCSD(T)": -1.36}, {"member": "e⁻ + IrCl3Br → IrCl3 + Br⁻ (X = Br)", "note": "The doublet of IrCl3Br lies too close to its quartet to be sure of its spin.", "ωB97M-V": -1.71, "PBE0-D3(BJ)": -1.38, "r²SCAN-D4": -1.18, "B2GP-PLYP-D3(BJ)": -1.4, "CCSD(T)": -1.59}, {"member": "e⁻ + IrCl3(NH2) → IrCl3 + NH2⁻ (X = NH2, amido)", "note": "In the reference determinant of B2GP-PLYP-D3(BJ), IrCl3(NH2) is a mixture of spins (⟨S²⟩ is 1.12, against 0.75 for a pure doublet), which makes B2GP-PLYP-D3(BJ) less sure.", "ωB97M-V": 1.86, "PBE0-D3(BJ)": 2.05, "r²SCAN-D4": 2.14, "B2GP-PLYP-D3(BJ)": 1.88, "CCSD(T)": 1.93}, {"member": "e⁻ + IrCl3(OH) → IrCl3 + OH⁻ (X = OH, hydroxo)", "ωB97M-V": 0.68, "PBE0-D3(BJ)": 0.95, "r²SCAN-D4": 1.21, "B2GP-PLYP-D3(BJ)": 0.79, "CCSD(T)": 0.71}], "agreement": {"margin": 0.05, "all methods": {"on_each_member's_sign": {"agree": 6, "disagree": 1}, "on_each_pair's_order": {"agree": 20, "disagree": 1}}, "PBE0-D3(BJ) against ωB97M-V": {"on_each_member's_sign": {"agree": 7, "disagree": 0}, "on_each_pair's_order": {"agree": 20, "disagree": 0, "too_close_to_tell": 1}, "mean_difference": 0.239, "mean_absolute_difference_as_percent_of_the_mean_size": 16.6, "mean_absolute_difference_in_changes_between_members_as_percent_of_their_mean_size": 4.5}, "r²SCAN-D4 against ωB97M-V": {"on_each_member's_sign": {"agree": 6, "disagree": 1}, "on_each_pair's_order": {"agree": 20, "disagree": 0, "too_close_to_tell": 1}, "mean_difference": 0.394, "mean_absolute_difference_as_percent_of_the_mean_size": 27.4, "mean_absolute_difference_in_changes_between_members_as_percent_of_their_mean_size": 11.7}, "B2GP-PLYP-D3(BJ) against ωB97M-V": {"on_each_member's_sign": {"agree": 7, "disagree": 0}, "on_each_pair's_order": {"agree": 20, "disagree": 0, "too_close_to_tell": 1}, "mean_difference": 0.176, "mean_absolute_difference_as_percent_of_the_mean_size": 12.2, "mean_absolute_difference_in_changes_between_members_as_percent_of_their_mean_size": 7.2}, "CCSD(T) against ωB97M-V": {"on_each_member's_sign": {"agree": 7, "disagree": 0}, "on_each_pair's_order": {"agree": 20, "disagree": 0, "too_close_to_tell": 1}, "mean_difference": 0.0729, "mean_absolute_difference_as_percent_of_the_mean_size": 5.1, "mean_absolute_difference_in_changes_between_members_as_percent_of_their_mean_size": 2.7}}}, {"quantity": "the threshold at 0 K of dissociative ionisation, in eV", "methods_and_checks": ["A threshold is the least energy that an electron has to bring for the parts at rest, with no barrier or resonance calculated, and a negative one means that the step gives out energy. Single points in PySCF, in a triple-zeta basis with diffuse functions (quadruple zeta for CCSD(T)), on ωB97X-D3(BJ) structures, with a shared spin–orbit shift and, unless the value is vertical, zero-point energy. A member may never have been made. Each ion has the lowest form that any start reached. Other isomers weren't searched for, and may lie lower. The check that follows covers only the members that are marked as within it. On 16 measured thresholds of dissociative ionisation (of halomethanes, three hydrides and three carbonyls), ωB97M-V is off by a mean of 0.25 eV (2.1%), which passes the limit of 3% that was set beforehand, as do its trends."], "members": [{"member": "e⁻ + IrHCl3 → IrCl3⁺ + H + 2 e⁻ (X = H)", "note": "The quartet of IrCl3⁺ lies too close to its doublet to be sure of its spin.", "ωB97M-V": 12.19, "PBE0-D3(BJ)": 11.97, "r²SCAN-D4": 11.86, "B2GP-PLYP-D3(BJ)": 11.9, "CCSD(T)": 12.08}, {"member": "e⁻ + IrMeCl3 → IrCl3⁺ + CH3 + 2 e⁻ (X = Me)", "note": "The quartet of IrCl3⁺ lies too close to its doublet to be sure of its spin.", "ωB97M-V": 11.82, "PBE0-D3(BJ)": 11.64, "r²SCAN-D4": 11.38, "B2GP-PLYP-D3(BJ)": 11.6, "CCSD(T)": 11.69}, {"member": "e⁻ + IrFCl3 → IrCl3⁺ + F + 2 e⁻ (X = F)", "note": "The quartet of IrCl3⁺ lies too close to its doublet to be sure of its spin.", "ωB97M-V": 12.63, "PBE0-D3(BJ)": 12.55, "r²SCAN-D4": 12.77, "B2GP-PLYP-D3(BJ)": 12.38, "CCSD(T)": 12.53}, {"member": "e⁻ + IrCl4 → IrCl3⁺ + Cl + 2 e⁻ (X = Cl)", "note": "The quartet of IrCl3⁺ lies too close to its doublet to be sure of its spin.", "ωB97M-V": 11.67, "PBE0-D3(BJ)": 11.73, "r²SCAN-D4": 11.82, "B2GP-PLYP-D3(BJ)": 11.52, "CCSD(T)": 11.59}, {"member": "e⁻ + IrCl3Br → IrCl3⁺ + Br + 2 e⁻ (X = Br)", "note": "The spin–orbit shift, which is only rough for a transition metal's ions, is 0.32 eV for this value. The doublet of IrCl3Br lies too close to its quartet to be sure of its spin. Its own record has more doubts.", "ωB97M-V": 11.11, "PBE0-D3(BJ)": 11.27, "r²SCAN-D4": 11.34, "B2GP-PLYP-D3(BJ)": 11.09, "CCSD(T)": 11.1}, {"member": "e⁻ + IrCl3(NH2) → IrCl3⁺ + NH2 + 2 e⁻ (X = NH2, amido)", "note": "In the reference determinant of B2GP-PLYP-D3(BJ), IrCl3(NH2) is a mixture of spins (⟨S²⟩ is 1.12, against 0.75 for a pure doublet), which makes B2GP-PLYP-D3(BJ) less sure. The quartet of IrCl3⁺ lies too close to its doublet to be sure of its spin.", "ωB97M-V": 12.12, "PBE0-D3(BJ)": 11.97, "r²SCAN-D4": 11.87, "B2GP-PLYP-D3(BJ)": 11.78, "CCSD(T)": 12.08}, {"member": "e⁻ + IrCl3(OH) → IrCl3⁺ + OH + 2 e⁻ (X = OH, hydroxo)", "note": "The quartet of IrCl3⁺ lies too close to its doublet to be sure of its spin.", "ωB97M-V": 11.97, "PBE0-D3(BJ)": 11.91, "r²SCAN-D4": 12.02, "B2GP-PLYP-D3(BJ)": 11.79, "CCSD(T)": 11.92}], "agreement": {"margin": 0.05, "all methods": {"on_each_member's_sign": {"agree": 7, "disagree": 0}, "on_each_pair's_order": {"agree": 14, "disagree": 3, "too_close_to_tell": 4}}, "PBE0-D3(BJ) against ωB97M-V": {"on_each_member's_sign": {"agree": 7, "disagree": 0}, "on_each_pair's_order": {"agree": 19, "disagree": 1, "too_close_to_tell": 1}, "mean_difference": -0.0671, "mean_absolute_difference_as_percent_of_the_mean_size": 1.1, "mean_absolute_difference_in_changes_between_members_as_percent_of_their_mean_size": 29.0}, "r²SCAN-D4 against ωB97M-V": {"on_each_member's_sign": {"agree": 7, "disagree": 0}, "on_each_pair's_order": {"agree": 14, "disagree": 3, "too_close_to_tell": 4}, "mean_difference": -0.0643, "mean_absolute_difference_as_percent_of_the_mean_size": 1.9, "mean_absolute_difference_in_changes_between_members_as_percent_of_their_mean_size": 56.9}, "B2GP-PLYP-D3(BJ) against ωB97M-V": {"on_each_member's_sign": {"agree": 7, "disagree": 0}, "on_each_pair's_order": {"agree": 20, "disagree": 0, "too_close_to_tell": 1}, "mean_difference": -0.207, "mean_absolute_difference_as_percent_of_the_mean_size": 1.7, "mean_absolute_difference_in_changes_between_members_as_percent_of_their_mean_size": 22.2}, "CCSD(T) against ωB97M-V": {"on_each_member's_sign": {"agree": 7, "disagree": 0}, "on_each_pair's_order": {"agree": 20, "disagree": 0, "too_close_to_tell": 1}, "mean_difference": -0.0743, "mean_absolute_difference_as_percent_of_the_mean_size": 0.6, "mean_absolute_difference_in_changes_between_members_as_percent_of_their_mean_size": 9.3}}}, {"quantity": "the threshold at 0 K of dissociative attachment, with the electron on what remains, in eV", "methods_and_checks": ["A threshold is the least energy that an electron has to bring for the parts at rest, with no barrier or resonance calculated, and a negative one means that the step gives out energy. Single points in PySCF, in a triple-zeta basis with diffuse functions (quadruple zeta for CCSD(T)), on ωB97X-D3(BJ) structures, with a shared spin–orbit shift and, unless the value is vertical, zero-point energy. A member may never have been made. Each ion has the lowest form that any start reached. Other isomers weren't searched for, and may lie lower. Thresholds of attachment aren't checked against measurements."], "members": [{"member": "e⁻ + IrHCl3 → IrCl3⁻ + H (X = H)", "note": "The quartet of IrCl3⁻ lies too close to its doublet to be sure of its spin.", "ωB97M-V": -0.95, "PBE0-D3(BJ)": -0.68, "r²SCAN-D4": -0.44, "B2GP-PLYP-D3(BJ)": -0.72, "CCSD(T)": -0.81}, {"member": "e⁻ + IrMeCl3 → IrCl3⁻ + CH3 (X = Me)", "note": "The quartet of IrCl3⁻ lies too close to its doublet to be sure of its spin.", "ωB97M-V": -1.32, "PBE0-D3(BJ)": -1.01, "r²SCAN-D4": -0.91, "B2GP-PLYP-D3(BJ)": -1.02, "CCSD(T)": -1.19}, {"member": "e⁻ + IrFCl3 → IrCl3⁻ + F (X = F)", "note": "The quartet of IrCl3⁻ lies too close to its doublet to be sure of its spin.", "ωB97M-V": -0.51, "PBE0-D3(BJ)": -0.11, "r²SCAN-D4": 0.48, "B2GP-PLYP-D3(BJ)": -0.25, "CCSD(T)": -0.36}, {"member": "e⁻ + IrCl4 → IrCl3⁻ + Cl (X = Cl)", "note": "The quartet of IrCl3⁻ lies too close to its doublet to be sure of its spin.", "ωB97M-V": -1.47, "PBE0-D3(BJ)": -0.92, "r²SCAN-D4": -0.47, "B2GP-PLYP-D3(BJ)": -1.11, "CCSD(T)": -1.29}, {"member": "e⁻ + IrCl3Br → IrCl3⁻ + Br (X = Br)", "note": "The spin–orbit shift, which is only rough for a transition metal's ions, is 0.32 eV for this value. The doublet of IrCl3Br lies too close to its quartet to be sure of its spin. Its own record has more doubts.", "ωB97M-V": -2.03, "PBE0-D3(BJ)": -1.39, "r²SCAN-D4": -0.95, "B2GP-PLYP-D3(BJ)": -1.53, "CCSD(T)": -1.78}, {"member": "e⁻ + IrCl3(NH2) → IrCl3⁻ + NH2 (X = NH2, amido)", "note": "In the reference determinant of B2GP-PLYP-D3(BJ), IrCl3(NH2) is a mixture of spins (⟨S²⟩ is 1.12, against 0.75 for a pure doublet), which makes B2GP-PLYP-D3(BJ) less sure. The quartet of IrCl3⁻ lies too close to its doublet to be sure of its spin.", "ωB97M-V": -1.02, "PBE0-D3(BJ)": -0.68, "r²SCAN-D4": -0.43, "B2GP-PLYP-D3(BJ)": -0.84, "CCSD(T)": -0.8}, {"member": "e⁻ + IrCl3(OH) → IrCl3⁻ + OH (X = OH, hydroxo)", "note": "The quartet of IrCl3⁻ lies too close to its doublet to be sure of its spin.", "ωB97M-V": -1.17, "PBE0-D3(BJ)": -0.74, "r²SCAN-D4": -0.28, "B2GP-PLYP-D3(BJ)": -0.83, "CCSD(T)": -0.97}], "agreement": {"margin": 0.05, "all methods": {"on_each_member's_sign": {"agree": 6, "disagree": 1}, "on_each_pair's_order": {"agree": 14, "disagree": 3, "too_close_to_tell": 4}}, "PBE0-D3(BJ) against ωB97M-V": {"on_each_member's_sign": {"agree": 7, "disagree": 0}, "on_each_pair's_order": {"agree": 19, "disagree": 1, "too_close_to_tell": 1}, "mean_difference": 0.42, "mean_absolute_difference_as_percent_of_the_mean_size": 34.7, "mean_absolute_difference_in_changes_between_members_as_percent_of_their_mean_size": 28.5}, "r²SCAN-D4 against ωB97M-V": {"on_each_member's_sign": {"agree": 6, "disagree": 1}, "on_each_pair's_order": {"agree": 14, "disagree": 3, "too_close_to_tell": 4}, "mean_difference": 0.781, "mean_absolute_difference_as_percent_of_the_mean_size": 64.6, "mean_absolute_difference_in_changes_between_members_as_percent_of_their_mean_size": 57.5}, "B2GP-PLYP-D3(BJ) against ωB97M-V": {"on_each_member's_sign": {"agree": 7, "disagree": 0}, "on_each_pair's_order": {"agree": 20, "disagree": 0, "too_close_to_tell": 1}, "mean_difference": 0.31, "mean_absolute_difference_as_percent_of_the_mean_size": 25.6, "mean_absolute_difference_in_changes_between_members_as_percent_of_their_mean_size": 22.0}, "CCSD(T) against ωB97M-V": {"on_each_member's_sign": {"agree": 7, "disagree": 0}, "on_each_pair's_order": {"agree": 20, "disagree": 0, "too_close_to_tell": 1}, "mean_difference": 0.181, "mean_absolute_difference_as_percent_of_the_mean_size": 15.0, "mean_absolute_difference_in_changes_between_members_as_percent_of_their_mean_size": 9.7}}}]}